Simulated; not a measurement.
{"formula": "MoBr3Cl", "space_group": "C2/m", "property": "band gap", "method": {"name": "HSE06, without phonons or spin–orbit coupling", "program": "dft", "known_error": "In our one test on a magnet of a 4d or 5d metal HSE06's gap was about 2 eV wider than the measured one, and in 44 magnetic insulators of 3d metals it missed by 0.7 eV on average."}, "notes": ["The least direct gap is taken within one spin.", "An atomic sphere holds only a third to three quarters of a 4d or 5d ion's spin.", "Coordinates of k are in the reciprocal axes of the conventional cell.", "The remaining notes are on the crystal's structure and ground state.", "r²SCAN+U+rVV10 can choose the wrong magnetic order, or give one to a crystal that really has none."], "caution": "The crystal's structure or ground state is in some doubt; see the notes after the results.", "values": {"band_gap_eV": 0.17, "gap_type": "indirect", "valence_top_at": "Γ", "conduction_bottom_at": "zone-boundary point k = (0, 0, 0.5)", "least_direct_gap_eV": 0.34, "least_direct_gap_at": "zone-boundary point k = (1, 0, −1)", "sizes_of_the_largest_moments_within_atomic_spheres_μB": {"Mo": 1.58}}, "structure": {"cell": {"a": 11.885, "b": 7.369, "c": 8.99, "beta": 134.79}, "sites": [["Mo", "4g", 0, 0.2456, 0], ["Br", "4i", 0.2868, 0, 0.8352], ["Br", "8j", 0.0518, 0.2491, 0.3224], ["Cl", "4i", 0.1984, 0, 0.1543]], "relaxed_in": "r²SCAN+U+rVV10 (U = 2.7 eV on Mo)", "starting_structure": "a calculated one from the Open Quantum Materials Database"}, "ground_state": {"method": "r²SCAN+U+rVV10", "program": "dft", "energy_above_hull_meV_per_atom": 103, "band_gap_eV": 0.0, "magnetic_order": "ferromagnetic"}, "notes_on_the_results": {"notes": ["Both edges belong to the majority spin.", "The remaining notes are on the crystal's structure and ground state.", "A U works against bonds between atoms of Mo or W, and favours moments in their place. In this crystal, atoms of Mo or W have moments, and their polyhedra share edges or faces. Not all such neighbours really bond. But if these do, their moments, their couplings and the gap may be false, and a form with shorter bonds may be more stable.", "The crystal comes out as a metal with its U, which suits insulators: a U favours moments, and an order of charges or orbitals that would open a gap can be missed."]}, "run_times": {"this_property": ["HSE06 single point with band energies, 3 runs (10 atoms, 60 k-points, spin-polarised): from 25 s (bands at 5 k-points) to 65 s (bands at 15 k-points) on 16 vCPUs, summing to 2.1 min.", "PBEsol+U single point, 6 runs (10 atoms, 12 k-points, spin-polarised): 5 to 17 s each on 4 vCPUs (Intel Xeon), summing to 57 s.", "PBEsol+U search for the lowest filling of the orbitals (10 atoms, 12 k-points, spin-polarised, light settings): 10 s on 4 vCPUs (Intel Xeon).", "Together these used 38 vCPU-minutes."]}}